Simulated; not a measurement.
{"subject": "A step of wet etching: the Si–O bond of SiF–O at a corner of the cube Si₈O₁₂, whose other corners bear H, attacked in water by HF₂⁻, with 3 further water molecules", "context": "The cluster is a free molecule that stands for one site of SiO₂, with no lattice to hold it. The etchant is met in buffered and dilute HF. Clusters and etchants are crossed systematically, so this needn't be a workable etch, and one step's rate isn't a film's etch rate.", "cluster_smiles": "F[Si:1]12O[SiH]3O[SiH]4O[SiH]5O[SiH](O3)O[SiH](O[SiH](O5)O[SiH](O4)O1)[O:2]2", "etchant_smiles": "[F-:3].F", "numbered_atoms": "1 is the centre, 2 leaves it, and 3 or an atom like it attacks. Protons on N, O, S and halogens are free to move, so the names are of the starting forms.", "total_charge": -1, "method": {"search": "A learned potential (OrbMol-v2), with a correction for the solvent that we fitted to DFT, searched at random for the complexes, intermediates and saddles, with protons passing directly or by way of the other molecules. It kept only paths on which the named etchant breaks the named bond, though a water may bind the centre too, and which leave the cluster's other bonds whole. So an attack by another of the molecules, on another bond or on a capping group may be faster. Most of that search ran on a quicker network that we taught to copy the potential, which then refined the lowest. All structures are closed shells, so no path by way of radicals, or of the solid's own electrons and holes, was searched.", "structures_and_vibrations": "B3LYP-D4 in PySCF, in a C-PCM continuum of water with SMD's radii (but at least 2 Å for metals), then converged the lowest candidates, followed each saddle downhill to both its ends by relaxations in short steps, and gave the vibrations, by differences of its forces. Its basis is def2-SVP on H to F, and def2-TZVP on heavier atoms without the main groups' f functions, with diffuse functions on N, chalcogens and halogens. Every structure, vibration and energy here is from DFT or beyond. ", "energies": "Final energies are single points by PySCF, in the def2-TZVPD basis with density fitting, in SMD's continuum of water at 25 °C, with SMD18's radii for Br and I and at least 2 Å for each metal. Elements past Kr have def2's scalar-relativistic core potentials, and there is no other relativity, no spin–orbit coupling and no counterpoise correction. The second continuum is C-PCM, with 1.2 times the van der Waals radii (1.32 Å for H, and at least 2.4 Å for metals) and no surface tensions. The values in a vacuum are on the same structures. There most ions with two or more negative charges don't bind their last electrons, which only the basis holds in.", "charges_and_bond_orders": "Charges, Wiberg's bond orders (both in intrinsic atomic orbitals) and frontier levels are ωB97M-V's in SMD. Atoms are numbered by their lines in that point's own structure, and angles are in degrees.", "free_energies": "A free energy adds to each method's energy the zero-point and thermal terms of a rigid rotor and harmonic oscillator, with Grimme's free-rotor entropy for soft modes, at 1 mol/L. Each state is the lowest arrangement that was found for it, with no symmetry number or entropy of conformers, so values are for one bond. Changes of conformer and of hydrogen bonds, the moves of protons away from an intermediate's centre or within the reactants' and products' complexes, and a metal's uptake of water are all taken to be fast.", "barriers_and_rates": "The barrier is the largest rise in free energy along the path, from the separate reactants, their complex, or any intermediate that is reached before that rise's top. B3LYP-D4, with estimated thermal terms, judges which minima off the path are so reached. But where such a minimum seemed deep enough to raise the barrier, and its way in lay within about 30 kJ/mol of that top, ωB97M-V at 25 °C settles it for all methods. Every method's barrier is along the path that is lowest by ωB97M-V, which needn't be its own lowest. Rates are Eyring's, with no tunnelling or recrossing. The continuum is that of pure water at 25 °C at every temperature, which is a rough stand-in for a hot or concentrated bath, and its own entropy is counted in the energy. Bringing molecules together costs a gas's entropy here, so a barrier from the separate reactants probably grows too fast with temperature, by roughly 15 kJ/mol in 100 K, and these rates give no reliable activation energy."}, "known_errors": "These calculations missed their check against measurements, in every method. On 31 measured rates of molecules in water, ωB97M-V's barriers are 13 kJ/mol (17%) off on average, which is over a hundredfold in rate. It orders 49 of 53 clearly different pairs of molecules' rates rightly, but its differences are about as far off as the measured ones are large. Against 19 etch rates of Si, Ge and their compounds, each taken as one site's barrier, it's 27 kJ/mol (30%) off, and orders only 16 of 21 clear pairs rightly, so it doesn't predict selectivities. Its 22 activation energies are 30 kJ/mol (51%) too low on average. No molecule tested an oxidation, fluoride's attack on Si, or any bond of Si or Ge but Si–O, and nothing tested HfO₂, ZrO₂, a low-k film or any III–V compound but AlN. For Si–O bonds, ωB97M-V's barriers are 13 kJ/mol (19%) too high on average for four methylsiloxanes with H₃O⁺ and OH⁻, but 30 (30%) too low against six etch rates of silica. In our own tests, three new searches in place of the one, with an earlier and less thorough way of following them up, moved 102 barriers by 4 kJ/mol (6%) on average, 13 of them by over 10, and by at most 26. Converging and vibrating the structures again in a triple-zeta basis on every atom moved 21 smaller cases' barriers by 1.2 kJ/mol (1.4%) on average, and by at most 4. The forces leave out the grid's response. Adding it, on a finer grid, moved 34 structures' free energies by 0.3 kJ/mol on average (0.4% of a typical barrier), and by at most 3.", "separate_reactants": {"about": "The zero of every level is the cluster alone at 1 mol/L, and the etchant together with its waters at 1 mol/L, each in the continuum. The etchant's waters are arranged as in a further search, for forms with fewer hydrogen bonds, whose softer vibrations lower the free energy. ", "cluster": {"centre": "Si2", "centre's_charge": 2.03, "centre's_neighbours": [{"atoms": "Si2–O21", "group": "O(Si), which leaves", "length_ang": 1.613, "bond_order": 0.74, "charge": -1.01, "hydrogen_bonds_accepted": 0}, {"atoms": "Si2–F1", "group": "F", "length_ang": 1.592, "bond_order": 0.66, "charge": -0.57, "hydrogen_bonds_accepted": 0, "angle_from_the_leaving_atom": 108}, {"atoms": "Si2–O3", "group": "O(Si)", "length_ang": 1.613, "bond_order": 0.74, "charge": -1.01, "hydrogen_bonds_accepted": 0, "angle_from_the_leaving_atom": 111}, {"atoms": "Si2–O20", "group": "O(Si)", "length_ang": 1.613, "bond_order": 0.74, "charge": -1.01, "hydrogen_bonds_accepted": 0, "angle_from_the_leaving_atom": 111}], "highest_filled_eV": -11.425, "lowest_empty_eV": 0.795}, "etchant_with_its_waters": {"molecules": "HF₂⁻ + 3 H₂O", "highest_filled_eV": -11.33, "imaginary_modes_counted_as_real_per_cm": ["52i"]}}, "mechanism": "associative: the centre takes a new group, and the bond breaks afterwards", "lowest_path_found": [{"point": "the reactants' complex", "molecules": "Si₈H₇O₁₂F + HF₂⁻ + 3 H₂O", "free_energy_at_25_C_kJ_per_mol": {"ωB97M-V": 39.2, "PBE0-D3(BJ)": 39.7, "r²SCAN-D4": 32.8, "LC-ωPBE-D3(BJ)": 43.2, "ωB97M-V in C-PCM": 41.2}, "energy_without_thermal_terms_by_ωB97M-V_kJ_per_mol": -33.1, "centre": "Si2", "centre's_charge": 2.01, "centre's_neighbours": [{"atoms": "Si2–O21", "group": "O(Si), which leaves", "length_ang": 1.619, "bond_order": 0.73, "charge": -1.01, "hydrogen_bonds_accepted": 0}, {"atoms": "Si2–F1", "group": "F", "length_ang": 1.592, "bond_order": 0.66, "charge": -0.56, "hydrogen_bonds_accepted": 0, "angle_from_the_leaving_atom": 108}, {"atoms": "Si2–O3", "group": "O(Si)", "length_ang": 1.612, "bond_order": 0.74, "charge": -1.01, "hydrogen_bonds_accepted": 0, "angle_from_the_leaving_atom": 111}, {"atoms": "Si2–O20", "group": "O(Si)", "length_ang": 1.609, "bond_order": 0.75, "charge": -1.01, "hydrogen_bonds_accepted": 0, "angle_from_the_leaving_atom": 111}]}, {"point": "saddle 1", "what": "Between the two ends of its descents, Si2–F22 forms.", "unstable_mode_per_cm": "144i", "that_mode_mostly_changes": ["Si2–F22"], "free_energy_at_25_C_kJ_per_mol": {"ωB97M-V": 51.2, "PBE0-D3(BJ)": 58.6, "r²SCAN-D4": 48.7, "LC-ωPBE-D3(BJ)": 59.6, "ωB97M-V in C-PCM": 53.6}, "energy_without_thermal_terms_by_ωB97M-V_kJ_per_mol": -23.3, "centre": "Si2", "centre's_charge": 1.97, "centre's_neighbours": [{"atoms": "Si2–O21", "group": "O(Si), which leaves", "length_ang": 1.625, "bond_order": 0.7, "charge": -1.0, "hydrogen_bonds_accepted": 0}, {"atoms": "Si2–F1", "group": "F", "length_ang": 1.608, "bond_order": 0.64, "charge": -0.57, "hydrogen_bonds_accepted": 0, "angle_from_the_leaving_atom": 117}, {"atoms": "Si2–O3", "group": "O(Si)", "length_ang": 1.672, "bond_order": 0.64, "charge": -1.02, "hydrogen_bonds_accepted": 0, "angle_from_the_leaving_atom": 101}, {"atoms": "Si2–O20", "group": "O(Si)", "length_ang": 1.628, "bond_order": 0.7, "charge": -1.0, "hydrogen_bonds_accepted": 0, "angle_from_the_leaving_atom": 119}, {"atoms": "Si2–F22", "group": "F", "length_ang": 2.133, "bond_order": 0.24, "charge": -0.57, "hydrogen_bonds_accepted": 3, "angle_from_the_leaving_atom": 82}], "other_imaginary_modes_counted_as_real_per_cm": ["4i"]}, {"point": "intermediate 1", "what": "an adduct", "molecules": "Si₈H₇O₁₂F₂⁻ + HF + 3 H₂O", "free_energy_at_25_C_kJ_per_mol": {"ωB97M-V": 34.9, "PBE0-D3(BJ)": 41.2, "r²SCAN-D4": 30.7, "LC-ωPBE-D3(BJ)": 41.2, "ωB97M-V in C-PCM": 30.7}, "energy_without_thermal_terms_by_ωB97M-V_kJ_per_mol": -45.1, "centre": "Si2", "centre's_charge": 1.95, "centre's_neighbours": [{"atoms": "Si2–O21", "group": "O(Si), which leaves", "length_ang": 1.753, "bond_order": 0.54, "charge": -1.01, "hydrogen_bonds_accepted": 1}, {"atoms": "Si2–F1", "group": "F", "length_ang": 1.64, "bond_order": 0.6, "charge": -0.59, "hydrogen_bonds_accepted": 0, "angle_from_the_leaving_atom": 88}, {"atoms": "Si2–O3", "group": "O(Si)", "length_ang": 1.653, "bond_order": 0.67, "charge": -1.01, "hydrogen_bonds_accepted": 0, "angle_from_the_leaving_atom": 94}, {"atoms": "Si2–O20", "group": "O(Si)", "length_ang": 1.655, "bond_order": 0.66, "charge": -1.01, "hydrogen_bonds_accepted": 0, "angle_from_the_leaving_atom": 93}, {"atoms": "Si2–F22", "group": "F", "length_ang": 1.743, "bond_order": 0.47, "charge": -0.62, "hydrogen_bonds_accepted": 1, "angle_from_the_leaving_atom": 174}]}, {"point": "saddle 2", "what": "Between the two ends of its descents, Si2–F23 forms and H36 moves from F23 to O26.", "unstable_mode_per_cm": "156i", "that_mode_mostly_changes": ["Si2–F23", "O26–H36", "F23–H36"], "free_energy_at_25_C_kJ_per_mol": {"ωB97M-V": 51.6, "PBE0-D3(BJ)": 65.1, "r²SCAN-D4": 45.4, "LC-ωPBE-D3(BJ)": 62.3, "ωB97M-V in C-PCM": 53.3}, "energy_without_thermal_terms_by_ωB97M-V_kJ_per_mol": -34.7, "centre": "Si2", "centre's_charge": 1.93, "centre's_neighbours": [{"atoms": "Si2–O21", "group": "O(Si), which leaves", "length_ang": 1.755, "bond_order": 0.54, "charge": -1.0, "hydrogen_bonds_accepted": 1}, {"atoms": "Si2–F1", "group": "F", "length_ang": 1.679, "bond_order": 0.54, "charge": -0.63, "hydrogen_bonds_accepted": 0, "angle_from_the_leaving_atom": 88}, {"atoms": "Si2–O3", "group": "O(Si)", "length_ang": 1.703, "bond_order": 0.57, "charge": -1.02, "hydrogen_bonds_accepted": 0, "angle_from_the_leaving_atom": 89}, {"atoms": "Si2–O20", "group": "O(Si)", "length_ang": 1.697, "bond_order": 0.6, "charge": -1.02, "hydrogen_bonds_accepted": 0, "angle_from_the_leaving_atom": 100}, {"atoms": "Si2–F22", "group": "F", "length_ang": 1.691, "bond_order": 0.53, "charge": -0.63, "hydrogen_bonds_accepted": 0, "angle_from_the_leaving_atom": 163}, {"atoms": "Si2–F23", "group": "FH", "length_ang": 2.203, "bond_order": 0.2, "charge": -0.54, "hydrogen_bonds_accepted": 0, "angle_from_the_leaving_atom": 83}], "other_changing_bonds": [{"atoms": "F23–H36", "length_ang": 1.103, "bond_order": 0.44}, {"atoms": "O26–H36", "length_ang": 1.251, "bond_order": 0.38}]}, {"point": "intermediate 2", "what": "an adduct", "molecules": "Si₈H₇O₁₂F₃²⁻ + H₃O⁺ + 2 H₂O", "free_energy_at_25_C_kJ_per_mol": {"ωB97M-V": 39.0, "PBE0-D3(BJ)": 54.2, "r²SCAN-D4": 31.5, "LC-ωPBE-D3(BJ)": 50.5, "ωB97M-V in C-PCM": 43.9}, "energy_without_thermal_terms_by_ωB97M-V_kJ_per_mol": -56.5, "centre": "Si2", "centre's_charge": 1.91, "centre's_neighbours": [{"atoms": "Si2–O21", "group": "O(Si), which leaves", "length_ang": 1.827, "bond_order": 0.47, "charge": -0.97, "hydrogen_bonds_accepted": 1}, {"atoms": "Si2–F1", "group": "F", "length_ang": 1.721, "bond_order": 0.48, "charge": -0.61, "hydrogen_bonds_accepted": 1, "angle_from_the_leaving_atom": 89}, {"atoms": "Si2–O3", "group": "O(Si)", "length_ang": 1.784, "bond_order": 0.51, "charge": -1.0, "hydrogen_bonds_accepted": 1, "angle_from_the_leaving_atom": 91}, {"atoms": "Si2–O20", "group": "O(Si)", "length_ang": 1.727, "bond_order": 0.53, "charge": -1.02, "hydrogen_bonds_accepted": 0, "angle_from_the_leaving_atom": 90}, {"atoms": "Si2–F22", "group": "F", "length_ang": 1.714, "bond_order": 0.5, "charge": -0.65, "hydrogen_bonds_accepted": 0, "angle_from_the_leaving_atom": 177}, {"atoms": "Si2–F23", "group": "F", "length_ang": 1.716, "bond_order": 0.5, "charge": -0.65, "hydrogen_bonds_accepted": 0, "angle_from_the_leaving_atom": 89}]}, {"point": "saddle 3", "what": "Between the two ends of its descents, H37 moves from O25 to O21.", "unstable_mode_per_cm": "282i", "that_mode_mostly_changes": ["O21–H37", "O25–H37"], "free_energy_at_25_C_kJ_per_mol": {"ωB97M-V": 33.7, "PBE0-D3(BJ)": 47.3, "r²SCAN-D4": 24.9, "LC-ωPBE-D3(BJ)": 43.6, "ωB97M-V in C-PCM": 38.5}, "energy_without_thermal_terms_by_ωB97M-V_kJ_per_mol": -50.1, "note": "By ωB97M-V, with the thermal terms, it lies under a neighbouring minimum, and so is no barrier from that side.", "centre": "Si2", "centre's_charge": 1.92, "centre's_neighbours": [{"atoms": "Si2–O21", "group": "O(Si), which leaves", "length_ang": 1.872, "bond_order": 0.42, "charge": -0.93, "hydrogen_bonds_accepted": 1}, {"atoms": "Si2–F1", "group": "F", "length_ang": 1.708, "bond_order": 0.5, "charge": -0.64, "hydrogen_bonds_accepted": 0, "angle_from_the_leaving_atom": 87}, {"atoms": "Si2–O3", "group": "O(Si)", "length_ang": 1.72, "bond_order": 0.54, "charge": -1.02, "hydrogen_bonds_accepted": 0, "angle_from_the_leaving_atom": 88}, {"atoms": "Si2–O20", "group": "O(Si)", "length_ang": 1.739, "bond_order": 0.55, "charge": -1.02, "hydrogen_bonds_accepted": 0, "angle_from_the_leaving_atom": 92}, {"atoms": "Si2–F22", "group": "F", "length_ang": 1.702, "bond_order": 0.51, "charge": -0.64, "hydrogen_bonds_accepted": 0, "angle_from_the_leaving_atom": 175}, {"atoms": "Si2–F23", "group": "F", "length_ang": 1.749, "bond_order": 0.46, "charge": -0.61, "hydrogen_bonds_accepted": 1, "angle_from_the_leaving_atom": 87}], "other_changing_bonds": [{"atoms": "O21–H37", "length_ang": 1.274, "bond_order": 0.34}, {"atoms": "O25–H37", "length_ang": 1.148, "bond_order": 0.48}]}, {"point": "intermediate 3", "what": "an adduct", "molecules": "Si₈H₈O₁₂F₃⁻ + 3 H₂O", "free_energy_at_25_C_kJ_per_mol": {"ωB97M-V": 25.6, "PBE0-D3(BJ)": 42.5, "r²SCAN-D4": 23.6, "LC-ωPBE-D3(BJ)": 36.8, "ωB97M-V in C-PCM": 25.0}, "energy_without_thermal_terms_by_ωB97M-V_kJ_per_mol": -59.9, "centre": "Si2", "centre's_charge": 1.94, "centre's_neighbours": [{"atoms": "Si2–O21", "group": "OH(Si), which leaves", "length_ang": 1.994, "bond_order": 0.33, "charge": -0.84, "hydrogen_bonds_accepted": 0}, {"atoms": "Si2–F1", "group": "F", "length_ang": 1.689, "bond_order": 0.52, "charge": -0.64, "hydrogen_bonds_accepted": 0, "angle_from_the_leaving_atom": 85}, {"atoms": "Si2–O3", "group": "O(Si)", "length_ang": 1.751, "bond_order": 0.53, "charge": -1.01, "hydrogen_bonds_accepted": 1, "angle_from_the_leaving_atom": 89}, {"atoms": "Si2–O20", "group": "O(Si)", "length_ang": 1.713, "bond_order": 0.55, "charge": -1.02, "hydrogen_bonds_accepted": 0, "angle_from_the_leaving_atom": 85}, {"atoms": "Si2–F22", "group": "F", "length_ang": 1.686, "bond_order": 0.53, "charge": -0.63, "hydrogen_bonds_accepted": 0, "angle_from_the_leaving_atom": 177}, {"atoms": "Si2–F23", "group": "F", "length_ang": 1.703, "bond_order": 0.51, "charge": -0.64, "hydrogen_bonds_accepted": 0, "angle_from_the_leaving_atom": 86}]}, {"point": "saddle 4", "what": "Between the two ends of its descents, Si2–O21 breaks.", "unstable_mode_per_cm": "35i", "that_mode_mostly_changes": ["Si2–O21"], "free_energy_at_25_C_kJ_per_mol": {"ωB97M-V": 29.7, "PBE0-D3(BJ)": 43.5, "r²SCAN-D4": 25.7, "LC-ωPBE-D3(BJ)": 45.5, "ωB97M-V in C-PCM": 32.3}, "energy_without_thermal_terms_by_ωB97M-V_kJ_per_mol": -54.8, "centre": "Si2", "centre's_charge": 1.99, "centre's_neighbours": [{"atoms": "Si2–O21", "group": "OH(Si), which leaves", "length_ang": 2.826, "bond_order": 0.07, "charge": -0.9, "hydrogen_bonds_accepted": 0}, {"atoms": "Si2–F1", "group": "F", "length_ang": 1.711, "bond_order": 0.51, "charge": -0.6, "hydrogen_bonds_accepted": 1, "angle_from_the_leaving_atom": 81}, {"atoms": "Si2–O3", "group": "O(Si)", "length_ang": 1.677, "bond_order": 0.62, "charge": -1.01, "hydrogen_bonds_accepted": 0, "angle_from_the_leaving_atom": 77}, {"atoms": "Si2–O20", "group": "O(Si)", "length_ang": 1.7, "bond_order": 0.61, "charge": -1.02, "hydrogen_bonds_accepted": 0, "angle_from_the_leaving_atom": 86}, {"atoms": "Si2–F22", "group": "F", "length_ang": 1.639, "bond_order": 0.58, "charge": -0.61, "hydrogen_bonds_accepted": 0, "angle_from_the_leaving_atom": 174}, {"atoms": "Si2–F23", "group": "F", "length_ang": 1.675, "bond_order": 0.55, "charge": -0.59, "hydrogen_bonds_accepted": 1, "angle_from_the_leaving_atom": 75}]}, {"point": "the products' complex", "molecules": "Si₈H₁₀O₁₃F₃⁻ + 2 H₂O", "free_energy_at_25_C_kJ_per_mol": {"ωB97M-V": 5.4, "PBE0-D3(BJ)": 21.9, "r²SCAN-D4": 1.7, "LC-ωPBE-D3(BJ)": 18.2, "ωB97M-V in C-PCM": 8.2}, "energy_without_thermal_terms_by_ωB97M-V_kJ_per_mol": -86.2, "centre": "Si2", "centre's_charge": 1.93, "centre's_neighbours": [{"atoms": "Si2–O21", "group": "OH(Si), which leaves", "length_ang": 3.924, "bond_order": 0, "charge": -0.9, "hydrogen_bonds_accepted": 1}, {"atoms": "Si2–F1", "group": "F", "length_ang": 1.696, "bond_order": 0.51, "charge": -0.65, "hydrogen_bonds_accepted": 0}, {"atoms": "Si2–O3", "group": "O(Si)", "length_ang": 1.748, "bond_order": 0.54, "charge": -1.03, "hydrogen_bonds_accepted": 0}, {"atoms": "Si2–O20", "group": "O(Si)", "length_ang": 1.737, "bond_order": 0.56, "charge": -1.02, "hydrogen_bonds_accepted": 0}, {"atoms": "Si2–F22", "group": "F", "length_ang": 1.739, "bond_order": 0.47, "charge": -0.62, "hydrogen_bonds_accepted": 1}, {"atoms": "Si2–F23", "group": "F", "length_ang": 1.697, "bond_order": 0.51, "charge": -0.63, "hydrogen_bonds_accepted": 0}, {"atoms": "Si2–O25", "group": "OH₂", "length_ang": 1.892, "bond_order": 0.4, "charge": -0.7, "hydrogen_bonds_accepted": 0}]}], "barrier": {"at_25_C_kJ_per_mol": {"ωB97M-V": 51.6, "PBE0-D3(BJ)": 65.1, "r²SCAN-D4": 48.7, "LC-ωPBE-D3(BJ)": 62.3, "ωB97M-V in C-PCM": 53.6}, "range_over_the_methods_kJ_per_mol": 16.4, "that_range_as_percent_of_ωB97M-V's_barrier": 32, "by_ωB97M-V_it_runs": "from the separate reactants to saddle 2", "its_parts_by_ωB97M-V_kJ_per_mol": {"energy_in_a_vacuum": -65.8, "the_continuum": 31.1, "zero_point_energy": 13.5, "thermal_enthalpy": -9.3, "minus_T_times_entropy": 82.1}, "the_same_rise_by_the_structures'_B3LYP-D4_kJ_per_mol": 69.5}, "rates": [{"celsius": 25, "barrier_by_ωB97M-V_kJ_per_mol": 51.6, "log10_of_the_rate_per_second_with_1_mol_per_L_of_etchant": {"ωB97M-V": 3.8, "PBE0-D3(BJ)": 1.4, "r²SCAN-D4": 4.3, "LC-ωPBE-D3(BJ)": 1.9, "ωB97M-V in C-PCM": 3.4}, "log10_of_the_dilute_rate_constant_from_the_separate_reactants_by_ωB97M-V_L_per_mol_s": 3.8}, {"celsius": 80, "barrier_by_ωB97M-V_kJ_per_mol": 65.6, "log10_of_the_rate_per_second_with_1_mol_per_L_of_etchant": {"ωB97M-V": 3.2, "PBE0-D3(BJ)": 1.2, "r²SCAN-D4": 3.9, "LC-ωPBE-D3(BJ)": 1.6, "ωB97M-V in C-PCM": 2.9}}], "another_path": {"mechanism": "associative: the centre takes a new group, and the bond breaks afterwards", "points": ["the reactants' complex", "saddle 1", "intermediate 1", {"point": "saddle 5", "what": "Between the two ends of its descents, Si2–O21 breaks and H34 moves from F23 to O21.", "unstable_mode_per_cm": "130i", "that_mode_mostly_changes": ["Si2–O21"], "free_energy_at_25_C_kJ_per_mol": {"ωB97M-V": 61.0, "PBE0-D3(BJ)": 67.0, "r²SCAN-D4": 54.9, "LC-ωPBE-D3(BJ)": 69.3, "ωB97M-V in C-PCM": 63.0}, "energy_without_thermal_terms_by_ωB97M-V_kJ_per_mol": -17.3, "centre": "Si2", "centre's_charge": 2.01, "centre's_neighbours": [{"atoms": "Si2–O21", "group": "OH(Si), which leaves", "length_ang": 2.18, "bond_order": 0.25, "charge": -0.89, "hydrogen_bonds_accepted": 0}, {"atoms": "Si2–F1", "group": "F", "length_ang": 1.648, "bond_order": 0.57, "charge": -0.61, "hydrogen_bonds_accepted": 0, "angle_from_the_leaving_atom": 174}, {"atoms": "Si2–O3", "group": "O(Si)", "length_ang": 1.618, "bond_order": 0.71, "charge": -1.01, "hydrogen_bonds_accepted": 0, "angle_from_the_leaving_atom": 84}, {"atoms": "Si2–O20", "group": "O(Si)", "length_ang": 1.623, "bond_order": 0.71, "charge": -1.01, "hydrogen_bonds_accepted": 0, "angle_from_the_leaving_atom": 85}, {"atoms": "Si2–F22", "group": "F", "length_ang": 1.603, "bond_order": 0.64, "charge": -0.57, "hydrogen_bonds_accepted": 0, "angle_from_the_leaving_atom": 80}], "other_changing_bonds": [{"atoms": "O21–H34", "length_ang": 1.065, "bond_order": 0.58}, {"atoms": "F23–H34", "length_ang": 1.348, "bond_order": 0.24}]}, "the products' complex"], "barrier_at_25_C_kJ_per_mol": {"ωB97M-V": 61.0, "PBE0-D3(BJ)": 67.0, "r²SCAN-D4": 54.9, "LC-ωPBE-D3(BJ)": 69.3, "ωB97M-V in C-PCM": 63.0}}, "net_reaction": {"about": "That bond's reaction with the neutral reagent, between separate molecules in the continuum with no explicit water, each at 1 mol/L but for water, which is pure. Against eight measured equilibria, ωB97M-V's net reactions are 28 kJ/mol (109%) too favourable for the four in which HF replaces a borate's OH, and 6 (47%) off on average for the rest. Against the NBS tables (Wagman et al., J. Phys. Chem. Ref. Data 11, Suppl. 2, 1982), ωB97M-V in SMD hydrates a lone HF 14 kJ/mol (43%) too weakly, and a water 4 kJ/mol (16%) too strongly, which by itself makes the side with HF too high.", "smiles": "F + F[Si]12O[SiH]3O[SiH]4O[SiH]5O[SiH](O3)O[SiH](O[SiH](O5)O[SiH](O4)O1)O2 >> O[SiH]1O[SiH]2O[SiH]3O[SiH](O1)O[SiH]1O[SiH](O3)O[SiH](O2)O[Si](F)(F)O1", "free_energy_at_25_C_kJ_per_mol": {"ωB97M-V": 0.3, "PBE0-D3(BJ)": 0.3, "r²SCAN-D4": -5.8, "LC-ωPBE-D3(BJ)": 4.7, "ωB97M-V in C-PCM": 3.7}, "energy_without_thermal_terms_by_ωB97M-V_kJ_per_mol": -32.9}, "other_saddles_or_held_points": {"about": "These are the structures' own B3LYP-D4 energies, with no thermal terms, above the reactants' complex. None is on the paths above.", "list": [{"between": ["intermediate 2", "an adduct"], "is_a_saddle": true, "energy_kJ_per_mol": 9.8, "changing_bonds_ang": ["O–H 1.20", "O–H 1.22"]}]}, "starts_in_the_search": 11474, "series": ["SiF with three bridges to a siloxane cage, in which what changes is the cage", "SiF–O at a corner of the cube Si₈O₁₂, whose other corners bear H with each etchant"], "structures_ang": {"the separate cluster": ["F 2.967 1.187 -2.805", "Si 1.857 0.744 -1.755", "O 2.421 1.048 -0.274", "Si 2.157 0.998 1.343", "O 1.902 -0.551 1.775", "Si 1.023 -1.920 1.645", "O -0.522 -1.598 2.054", "Si -1.900 -0.762 1.796", "O -1.592 0.832 1.956", "Si -0.767 2.156 1.484", "O 0.831 1.881 1.676", "O -1.067 2.435 -0.096", "Si -1.033 1.926 -1.643", "O -1.895 0.550 -1.776", "Si -2.157 -0.998 -1.330", "O -2.419 -1.051 0.277", "O -0.831 -1.882 -1.683", "Si 0.759 -2.168 -1.483", "O 1.067 -2.430 0.095", "O 1.586 -0.833 -1.956", "O 0.522 1.602 -2.049", "H 3.316 1.538 2.045", "H 1.571 -2.949 2.523", "H -2.918 -1.173 2.758", "H -1.174 3.310 2.280", "H -1.569 2.953 -2.529", "H -3.313 -1.531 -2.044", "H 1.178 -3.313 -2.282"], "the reactants' complex": ["F -0.550 -3.406 -0.615", "Si -0.771 -1.895 -0.168", "O -2.337 -1.712 0.169", "Si -3.577 -0.780 0.694", "O -3.216 -0.228 2.182", "Si -2.195 0.596 3.156", "O -2.047 2.119 2.594", "Si -1.666 3.167 1.403", "O -2.576 2.830 0.090", "Si -3.044 1.766 -1.053", "O -3.740 0.479 -0.328", "O -1.733 1.258 -1.879", "Si -0.242 0.607 -1.930", "O 0.746 1.423 -0.932", "Si 1.122 2.007 0.545", "O -0.093 2.996 1.020", "O 1.220 0.779 1.610", "Si 0.603 -0.556 2.301", "O -0.738 -0.133 3.135", "O 0.139 -1.604 1.126", "O -0.338 -0.951 -1.410", "F 3.410 -1.456 1.027", "F 3.786 0.385 -0.271", "O 3.371 -0.141 -2.815", "O 2.807 -3.602 -0.526", "O 1.937 -2.463 -2.952", "H -4.806 -1.565 0.728", "H -2.723 0.616 4.517", "H -1.927 4.534 1.844", "H -3.996 2.395 -1.963", "H 0.271 0.624 -3.295", "H 2.361 2.773 0.503", "H 1.551 -1.187 3.208", "H 3.582 -0.547 0.399", "H 2.955 0.633 -3.223", "H 3.503 0.102 -1.863", "H 2.499 -3.222 -1.378", "H 3.003 -2.821 0.037", "H 2.430 -1.604 -2.932", "H 1.020 -2.217 -2.755"], "saddle 1": ["F 1.527 -1.614 -2.913", "Si 0.861 -0.707 -1.763", "O 1.452 0.750 -2.330", "Si 1.452 2.357 -2.221", "O -0.078 2.940 -2.252", "Si -1.542 3.128 -1.570", "O -1.366 3.679 -0.043", "Si -0.801 3.407 1.463", "O 0.830 3.424 1.426", "Si 2.199 2.779 0.812", "O 2.140 2.833 -0.813", "O 2.312 1.227 1.300", "Si 1.682 -0.278 1.248", "O 0.194 -0.250 1.925", "Si -1.335 0.316 1.856", "O -1.309 1.942 1.968", "O -2.004 -0.108 0.430", "Si -2.110 0.095 -1.189", "O -2.300 1.682 -1.516", "O -0.739 -0.430 -1.876", "O 1.552 -0.756 -0.294", "F 0.191 -2.650 -1.189", "F -0.761 -3.965 -2.948", "O 1.828 -3.991 0.607", "O 0.096 -3.381 2.812", "O -1.651 -3.276 0.705", "H 2.202 2.943 -3.332", "H -2.341 4.076 -2.341", "H -1.287 4.443 2.371", "H 3.351 3.534 1.296", "H 2.546 -1.182 1.999", "H -2.114 -0.249 2.953", "H -3.261 -0.646 -1.701", "H -0.359 -3.418 -2.227", "H 1.337 -3.803 1.435", "H 1.317 -3.509 -0.075", "H -0.613 -3.305 2.127", "H 0.234 -2.470 3.114", "H -1.016 -2.995 0.008", "H -2.316 -2.572 0.738"], "intermediate 1": ["F -2.081 -0.967 2.420", "Si -1.206 0.059 1.487", "O -1.940 1.359 0.777", "Si -1.712 2.820 0.132", "O -0.121 3.198 0.158", "Si 1.367 2.965 -0.466", "O 1.245 2.784 -2.084", "Si 0.821 1.862 -3.362", "O -0.807 1.830 -3.477", "Si -2.230 1.719 -2.681", "O -2.213 2.769 -1.428", "O -2.417 0.207 -2.113", "Si -1.773 -1.146 -1.450", "O -0.351 -1.446 -2.218", "Si 1.227 -1.056 -2.305", "O 1.373 0.346 -3.140", "O 1.831 -0.834 -0.808", "Si 1.822 0.042 0.571", "O 2.023 1.621 0.175", "O 0.434 -0.131 1.363", "O -1.511 -1.005 0.128", "F -0.952 0.984 2.943", "F 1.268 -4.184 -0.811", "O 0.714 -0.495 4.532", "O -0.180 -3.370 0.966", "O 1.282 -2.826 3.173", "H -2.464 3.858 0.837", "H 2.213 4.119 -0.166", "H 1.390 2.422 -4.585", "H -3.321 2.056 -3.592", "H -2.680 -2.263 -1.731", "H 1.975 -2.098 -3.002", "H 2.945 -0.389 1.404", "H 0.107 0.086 4.026", "H 0.258 -0.669 5.370", "H 1.066 -1.983 3.646", "H -0.642 -2.550 0.688", "H 0.676 -3.826 -0.076", "H 2.215 -2.739 2.926", "H 0.350 -3.129 1.774"], "saddle 2": ["F 0.549 -1.616 2.991", "Si 0.645 -0.379 1.859", "O 0.362 0.949 0.833", "Si 0.046 2.501 0.651", "O 1.439 3.253 0.192", "Si 2.742 2.710 -0.636", "O 2.282 2.400 -2.173", "Si 1.427 1.592 -3.297", "O -0.149 1.568 -2.887", "Si -1.366 1.546 -1.804", "O -1.033 2.599 -0.598", "O -1.544 0.037 -1.184", "Si -0.732 -1.349 -0.774", "O 0.542 -1.505 -1.778", "Si 2.026 -1.260 -2.388", "O 1.966 0.052 -3.369", "O 3.087 -0.976 -1.191", "Si 3.324 -0.268 0.274", "O 3.332 1.358 0.046", "O 2.208 -0.759 1.317", "O -0.292 -1.394 0.777", "F 1.112 0.658 3.110", "F -1.331 0.119 2.696", "O -4.118 -2.304 1.405", "O -1.714 -3.419 1.999", "O -3.181 0.134 1.239", "H -0.509 3.212 1.805", "H 3.770 3.750 -0.641", "H 1.594 2.228 -4.602", "H -2.612 1.939 -2.460", "H -1.657 -2.458 -1.027", "H 2.457 -2.416 -3.172", "H 4.658 -0.657 0.740", "H -4.752 -2.445 2.124", "H -3.289 -2.779 1.679", "H -2.192 0.125 2.006", "H -1.121 -2.705 1.661", "H -1.530 -3.466 2.949", "H -2.832 0.202 0.330", "H -3.613 -0.779 1.301"], "intermediate 2": ["F 1.339 -1.409 -2.485", "Si 1.390 -0.540 -1.001", "O 0.291 -1.764 -0.309", "Si -0.295 -2.100 1.151", "O 0.677 -1.728 2.423", "Si 1.183 -0.608 3.491", "O -0.042 0.407 3.865", "Si -1.136 1.560 3.517", "O -2.374 0.882 2.696", "Si -2.582 0.049 1.298", "O -1.730 -1.330 1.381", "O -2.069 0.970 0.066", "Si -0.926 1.622 -0.911", "O -0.114 2.763 -0.058", "Si 0.498 3.234 1.377", "O -0.465 2.720 2.592", "O 1.994 2.611 1.607", "Si 2.486 1.045 1.412", "O 2.414 0.279 2.875", "O 1.390 0.349 0.480", "O -0.026 0.455 -1.587", "F 2.748 -1.470 -0.521", "F 2.449 0.588 -1.741", "O -1.303 -0.624 -3.495", "O 0.731 -0.989 -5.055", "O -1.343 -2.839 -2.237", "H -0.570 -3.541 1.241", "H 1.642 -1.274 4.710", "H -1.644 2.149 4.755", "H -4.005 -0.251 1.144", "H -1.632 2.325 -1.991", "H 0.577 4.694 1.412", "H 3.880 1.051 0.964", "H -1.441 -1.559 -3.084", "H -0.624 -0.738 -4.242", "H -0.734 -2.513 -1.523", "H -0.774 -0.135 -2.741", "H 1.082 -0.185 -5.468", "H -2.177 -3.057 -1.792", "H 1.235 -1.099 -4.218"], "saddle 3": ["F 1.079 -1.502 2.854", "Si 0.616 -0.219 1.826", "O 0.051 0.964 0.712", "Si -0.776 2.320 0.604", "O 0.287 3.512 0.182", "Si 1.735 3.416 -0.575", "O 1.473 3.016 -2.139", "Si 0.868 2.071 -3.316", "O -0.666 1.650 -2.966", "Si -1.787 1.094 -1.915", "O -1.848 2.113 -0.637", "O -1.392 -0.414 -1.441", "Si -0.283 -1.522 -0.979", "O 1.073 -1.298 -1.855", "Si 2.336 -0.495 -2.482", "O 1.775 0.718 -3.429", "O 3.243 0.138 -1.292", "Si 3.162 0.731 0.246", "O 2.691 2.305 0.128", "O 2.216 -0.188 1.145", "O 0.052 -1.533 0.619", "F 1.012 0.931 3.017", "F -0.980 -0.331 2.532", "O -3.273 -0.955 1.347", "O -0.436 -3.570 1.833", "O -3.003 -3.592 1.858", "H -1.518 2.762 1.788", "H 2.384 4.726 -0.520", "H 0.901 2.783 -4.592", "H -3.092 1.070 -2.573", "H -0.829 -2.847 -1.303", "H 3.144 -1.394 -3.306", "H 4.536 0.741 0.767", "H -3.967 -0.489 1.835", "H -2.425 -0.656 1.753", "H -3.404 -3.809 2.714", "H -0.204 -2.620 1.231", "H -0.082 -3.370 2.718", "H -3.208 -2.630 1.701", "H -1.458 -3.626 1.913"], "intermediate 3": ["F -0.859 -0.955 2.909", "Si 0.330 -0.231 1.953", "O -0.909 0.806 1.277", "Si -1.032 2.230 0.542", "O 0.366 3.083 0.446", "Si 1.778 3.345 -0.321", "O 1.616 2.989 -1.907", "Si 1.387 1.977 -3.159", "O -0.192 1.563 -3.224", "Si -1.370 0.977 -2.253", "O -1.575 1.987 -0.995", "O -0.916 -0.485 -1.703", "Si -0.013 -1.660 -1.050", "O 1.526 -1.518 -1.558", "Si 2.800 -0.609 -2.025", "O 2.274 0.626 -2.954", "O 3.565 0.005 -0.718", "Si 2.975 0.778 0.616", "O 2.957 2.399 0.306", "O 1.459 0.310 0.783", "O -0.153 -1.617 0.602", "F 0.767 0.882 3.140", "F 1.439 -1.381 2.543", "O -3.380 -0.447 1.126", "O -1.041 -3.798 1.555", "O -3.585 -3.043 1.911", "H -2.014 3.086 1.218", "H 2.163 4.747 -0.177", "H 1.768 2.630 -4.409", "H -2.609 0.865 -3.020", "H -0.524 -2.968 -1.469", "H 3.729 -1.435 -2.793", "H 3.885 0.532 1.737", "H -2.471 -0.070 1.203", "H -3.601 -0.382 0.186", "H -3.522 -2.087 1.652", "H -0.499 -2.492 1.034", "H -0.625 -4.013 2.404", "H -3.899 -3.038 2.828", "H -1.993 -3.589 1.766"], "saddle 4": ["F -1.125 -0.382 2.592", "Si 0.463 0.000 2.081", "O -0.200 0.856 0.801", "Si -1.122 2.102 0.386", "O -0.124 3.349 -0.008", "Si 1.400 3.465 -0.589", "O 1.386 3.068 -2.174", "Si 0.999 2.027 -3.366", "O -0.539 1.526 -3.180", "Si -1.705 0.796 -2.299", "O -1.974 1.676 -0.950", "O -1.232 -0.705 -1.899", "Si -0.165 -1.844 -1.409", "O 1.333 -1.411 -1.874", "Si 2.559 -0.441 -2.306", "O 1.992 0.736 -3.291", "O 3.216 0.241 -0.985", "Si 2.977 0.947 0.475", "O 2.385 2.456 0.220", "O 2.013 0.037 1.384", "O -0.138 -2.027 0.206", "F 0.706 1.096 3.276", "F 0.895 -1.438 2.823", "O -0.793 -3.419 3.766", "O -2.089 -3.444 1.318", "O -3.470 -1.011 1.351", "H -2.059 2.557 1.416", "H 1.868 4.842 -0.442", "H 1.149 2.685 -4.663", "H -2.937 0.737 -3.084", "H -0.536 -3.100 -2.078", "H 3.577 -1.207 -3.023", "H 4.290 1.091 1.112", "H -0.220 -2.666 3.515", "H -1.321 -3.093 4.510", "H -2.642 -0.662 1.742", "H -0.861 -2.581 0.626", "H -2.733 -2.701 1.336", "H -3.487 -0.660 0.447", "H -1.738 -3.499 2.238"], "the products' complex": ["F 1.016 1.852 3.604", "Si 0.748 0.678 2.408", "O 0.312 -0.491 1.185", "Si 0.680 -2.047 1.044", "O 2.140 -2.221 0.295", "Si 2.993 -1.470 -0.872", "O 2.292 -1.774 -2.322", "Si 0.930 -1.524 -3.182", "O -0.281 -2.416 -2.553", "Si -1.293 -2.670 -1.294", "O -0.439 -2.775 0.082", "O -2.346 -1.429 -1.207", "Si -2.634 0.161 -0.982", "O -1.427 1.057 -1.608", "Si -0.011 1.386 -2.334", "O 0.530 0.053 -3.098", "O 1.069 1.876 -1.222", "Si 2.306 1.548 -0.176", "O 3.004 0.135 -0.628", "O 1.794 1.556 1.335", "O -2.735 0.509 0.609", "F -0.386 -0.078 3.488", "F 2.001 -0.294 3.013", "O -2.712 -1.143 2.631", "O -0.715 1.742 1.856", "O -0.209 3.992 0.538", "H 0.720 -2.812 2.293", "H 4.360 -1.987 -0.893", "H 1.152 -1.911 -4.573", "H -2.031 -3.912 -1.517", "H -3.883 0.509 -1.669", "H -0.208 2.456 -3.313", "H 3.309 2.603 -0.366", "H -2.815 -0.208 1.312", "H -1.842 -0.849 2.987", "H -1.023 4.443 0.267", "H -0.506 2.596 1.381", "H -1.429 1.285 1.337", "H 0.182 3.662 -0.289", "H -2.611 -2.088 2.436"], "saddle 5": ["F -3.025 -0.078 2.302", "Si -1.718 0.652 1.613", "O -2.420 1.134 0.237", "Si -3.417 0.724 -0.984", "O -3.372 -0.897 -1.174", "Si -2.411 -2.182 -1.478", "O -1.505 -1.868 -2.795", "Si -0.311 -1.056 -3.553", "O -0.720 0.520 -3.654", "Si -1.367 1.839 -2.947", "O -2.829 1.445 -2.326", "O -0.406 2.326 -1.726", "Si 0.719 2.067 -0.583", "O 1.644 0.793 -1.027", "Si 1.805 -0.807 -1.282", "O 1.062 -1.195 -2.684", "O 1.093 -1.624 -0.065", "Si -0.237 -1.962 0.808", "O -1.434 -2.425 -0.197", "O -0.716 -0.625 1.606", "O 0.007 1.754 0.864", "F -1.519 1.715 2.797", "F 1.673 1.733 2.609", "O 3.925 0.817 1.562", "O 3.322 -1.737 2.598", "O 1.261 -0.447 4.053", "H -4.792 1.156 -0.746", "H -3.235 -3.366 -1.708", "H -0.106 -1.604 -4.891", "H -1.522 2.903 -3.934", "H 1.584 3.244 -0.467", "H 3.219 -1.165 -1.361", "H 0.062 -3.027 1.761", "H 0.717 1.759 1.658", "H 3.089 1.208 1.924", "H 3.901 1.006 0.613", "H 3.614 -0.925 2.131", "H 2.577 -1.413 3.149", "H 1.385 0.391 3.539", "H 0.402 -0.783 3.757"]}, "run_times": ["search by a learned potential (OrbMol-v2) plus a model of solvation (40 atoms): 1,052 s on 32 vCPUs (Intel Xeon).", "convergence of saddles, with the descents to their ends, by B3LYP-D4 in C-PCM water, in PySCF, 6 runs (40 atoms): 3,162 to 4,589 s each on 32 vCPUs (AMD EPYC, Intel Xeon).", "relaxation of the lowest candidates by B3LYP-D4 in C-PCM water, in PySCF, 6 runs (30 to 40 atoms): 1,478 to 4,310 s each on 32 vCPUs (AMD EPYC, Intel Xeon).", "vibrations by B3LYP-D4 in C-PCM water, in PySCF, 44 runs (28 to 40 atoms): 860 to 2,913 s each on 32 vCPUs (AMD EPYC, Intel Xeon).", "def2-TZVPD single points in PySCF, in four functionals in SMD water, and in ωB97M-V also in C-PCM and a vacuum, 10 runs (40 atoms): 925 to 1,245 s each on 32 vCPUs (AMD EPYC).", "search by a learned potential (OrbMol-v2) plus a model of solvation, 4 runs (12 to 30 atoms): 138 to 482 s each on 16 vCPUs (AMD EPYC, Intel Xeon).", "relaxation of the lowest candidates by B3LYP-D4 in C-PCM water, in PySCF (28 atoms): 139 s on 16 vCPUs (AMD EPYC).", "relaxation of the lowest candidates by B3LYP-D4 in C-PCM water, in PySCF, 5 runs (2 to 12 atoms): 12 to 130 s each on 4 vCPUs (AMD EPYC, Intel Xeon).", "vibrations by B3LYP-D4 in C-PCM water, in PySCF, 4 runs (2 to 12 atoms): 7 to 189 s each on 4 vCPUs (AMD EPYC, Intel Xeon).", "def2-TZVPD single points in PySCF, in four functionals in SMD water, and in ωB97M-V also in C-PCM and a vacuum, 3 runs (2 to 12 atoms): 11 to 122 s each on 4 vCPUs (AMD EPYC, Intel Xeon).", "search by a learned potential (OrbMol-v2) plus a model of solvation (2 atoms): 11 s on 4 vCPUs (AMD EPYC).", "def2-TZVPD single points in PySCF, in four functionals in SMD water, and in ωB97M-V also in C-PCM and a vacuum, 2 runs (28 to 30 atoms): 976 to 1,196 s each on 16 vCPUs (AMD EPYC)."]}